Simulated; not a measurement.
{"formula": "Rb2NaUCl6", "space_group": "P2_1/c", "property": "orbital make-up of the electronic states", "method": {"name": "r²SCAN+U (U = 1 eV on uranium), with Löwdin's projections of the states", "program": "dft", "known_error": "We haven't tested it with a U on an f shell, and without a U another choice of orbitals often changes a share by 10 to 60% of itself, and typically moves a centre by 0.1 eV, or by 0.3 for an early metal's d and 0.7 for a metal's p."}, "notes": ["The DFT code projects the states on free atoms' orbitals, made orthogonal by Löwdin's method, and our own script averages over energy, so counts and shares are approximate.", "A shell's centre is the mean energy of the middle 80% of its filled states, over all its element's atoms, and its marks are the means around their 10% and 90% points. Its count includes its share of the bonds, so a formally empty shell has one too.", "Energies are from the valence-band top, and states are counted down to −12 eV, or −17 for Rb 4p, U 6d and Cl 3p. A shell may have gaps between its marks, so its centre is a mean and needn't be a level. Weight in a distant band can pull a mark far out, and the centre too.", "The U lowers the filled states of the shell that it acts on and raises the empty ones, so these figures depend on its size.", "In reality the 5f states of U are much changed by spin–orbit coupling and by correlation, which are left out, so their figures are only a rough guide.", "The shares of the highest filled and the lowest empty state are means over any states that are degenerate with them. Those within 0.3 eV can differ, since a flatter band nearby can outweigh that state.", "The rest of the states lies in shells that aren't named, such as most elements' outer s, or in no orbital, as between the atoms. Most metals' empty p shells aren't projected on, so their neighbours' counts and shares take in part of that weight.", "The d shell of U is wide enough to take in part of the neighbours' states, so its weight in the filled states can be too high.", "These states are calculated without spin–orbit coupling, which would split Rb 4p.", "The remaining notes are on the crystal's structure and ground state.", "The ground state's moments on uranium are the spins alone, without the orbital moments that spin–orbit coupling brings. The real moments on uranium, and their order, may be quite different, or they may vanish.", "In our tests on UO₂, CeO₂ and CeF₃, the gap in r²SCAN+U was about 1 to 3 eV too narrow (against the measured gaps in Chen and Kaltsoyannis, J. Phys. Chem. C 126, 11426, 2022; Lukens et al., Chemical Science, 2023; and Itoh et al., Journal of Luminescence, 2009).", "With spin–orbit coupling a gap in r²SCAN+U is usually too narrow, so it needn't be nearer the real one than the gap without.", "r²SCAN+U can choose the wrong magnetic order, or give one to a crystal that really has none."], "caution": "The crystal's structure or ground state is in some doubt; see the notes after the results.", "structure": {"cell": {"a": 7.491, "b": 7.789, "c": 13.038, "beta": 124.5}, "sites": [["Rb", "4e", 0.2302, 0.0622, 0.7487], ["Na", "2a", 0, 0, 0], ["U", "2d", 0.5, 0, 0.5], ["Cl", "4e", 0.1585, 0.2005, 0.4567], ["Cl", "4e", 0.2582, 0.7062, 0.4564], ["Cl", "4e", 0.3348, 0.0209, 0.2499]], "relaxed_in": "r²SCAN+U (U = 1 eV on uranium)", "starting_structure": "a calculated one from the Alexandria database"}, "values": {"filled_shells": {"Rb 4p": {"electrons_per_atom": 6.0, "centre_eV": -11.56, "lower_mark_eV": -11.6, "upper_mark_eV": -11.5}, "U 6d": {"electrons_per_atom": 1.7, "centre_eV": null, "lower_mark_eV": null, "upper_mark_eV": -4.2}, "U 5f": {"electrons_per_atom": 3.2, "centre_eV": -0.09, "lower_mark_eV": -2.3, "upper_mark_eV": 0.0}, "Cl 3p": {"electrons_per_atom": 5.6, "centre_eV": -4.06, "lower_mark_eV": -4.9, "upper_mark_eV": -3.5}}, "shares_within_0.3_eV_of_the_valence_band_top_percent": {"U 5f": 96, "Cl 3p": 4}, "shares_within_0.3_eV_of_the_conduction_band_bottom_percent": {"U 5f": 55, "U 6d": 30, "Cl 3p": 7, "the rest": 8}, "shares_of_the_highest_filled_state_percent": {"U 5f": 95, "Cl 3p": 5}, "shares_of_the_lowest_empty_state_percent": {"U 5f": 90, "Cl 3p": 3, "the rest": 7}, "other_spins_edge_below_the_valence_band_top_eV": 3.4, "other_spins_edge_above_the_conduction_band_bottom_eV": 0.14, "top_and_bottom_have_opposite_spins": false}, "ground_state": {"method": "r²SCAN+U", "program": "dft", "energy_above_hull_meV_per_atom": 20, "magnetic_order": "ferromagnetic", "kind_of_order_is_decided_in_this_method": false}, "notes_on_the_results": {"notes": ["Part of U 6d lies far down, among the s bands, which pull its lower mark down to −16.3 eV, and can pull its centre too, which comes out at −6.73 eV, so neither is given as a value.", "The highest energy at which Rb 4p holds most of the states is −11.50 eV, and the next band begins 6.00 eV above that.", "The remaining notes are on the crystal's structure and ground state.", "The magnetic order is undecided, since the lowest states are too close to rank with confidence. The spins lie 7.5 Å or more apart and hardly couple, so they would be paramagnetic at all but the lowest temperatures.", "The electrons with a U may settle in several states, and this is the lowest that a search found in this cell."]}, "run_times": {"this_property": ["r²SCAN+U single point with density of states (20 atoms, 48 k-points, 336-point k-mesh for the density of states, spin-polarised): 80 s on 16 vCPUs (AMD EPYC)."]}}